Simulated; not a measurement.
{"formula": "EuCu4As2", "space_group": "R-3m", "property": "electric field gradients and quadrupole couplings", "method": {"name": "r²SCAN", "program": "dft", "known_error": "In our tests on 74 crystals, none a known magnet or with a U, 83 quadrupole couplings lay typically 10% from the measured ones, but small ones can be far off, and in four salts with nearly degenerate d orbitals Fe's Mössbauer splittings were mostly 1.6 to 3 times too large."}, "notes": ["The gradients are for atoms at rest. Vzz is the tensor's principal value of largest size. A coupling is the size of eQVzz/h, for the isotope's tabulated quadrupole moment Q (Stone, IAEA, INDC(NDS)-0833, 2021). A site's number counts its element's sites in the structure's order.", "Spin–orbit coupling is left out, which can move the gradients at and beside Eu. In our tests it moved some heavy elements' by next to nothing, and Bi's in Bi₂Se₃ by over half.", "We haven't compared a gradient at Eu with measurement, so the known error doesn't cover it.", "The gradients are those of the magnetic state, whose order, uneven filling of the orbitals or slight distortion can give a site a gradient or an asymmetry that the structure's symmetry forbids. Where it makes a site's atoms differ, the largest is given. An NQR line leaves out the hyperfine field of that order, which would split it.", "The remaining notes are on the crystal's structure and ground state.", "r²SCAN puts Eu's filled 4f levels too high, which narrows the gap of a compound of divalent Eu or closes it, and its volume can be 5% too small. It also binds trivalent Eu too weakly, by about 0.6 eV for each Eu atom beyond its usual error, in our test against measurement.", "A non-collinear magnetic order, of which none was calculated, may be lower.", "r²SCAN can choose the wrong magnetic order in a metal."], "caution": "Some of these results are doubtful; see the notes after them.", "values": {"sites": {"Eu": {"Vzz_1e21_V_per_m2": -2.98, "asymmetry": 0.0, "isotope": "151Eu", "quadrupole_coupling_size_MHz": 65.1, "highest_NQR_line_MHz": 19.5}, "Cu1": {"Vzz_1e21_V_per_m2": 0.84, "asymmetry": 0.0, "Vzz_axis": "along c (towards a neighbouring As)", "isotope": "63Cu", "quadrupole_coupling_size_MHz": 4.48, "highest_NQR_line_MHz": 2.24}, "Cu2": {"Vzz_1e21_V_per_m2": 2.6, "asymmetry": 0.0, "Vzz_axis": "along c", "isotope": "63Cu", "quadrupole_coupling_size_MHz": 13.8, "highest_NQR_line_MHz": 6.91}, "As": {"Vzz_1e21_V_per_m2": 1.43, "asymmetry": 0.0, "isotope": "75As", "quadrupole_coupling_size_MHz": 10.7, "highest_NQR_line_MHz": 5.37}}}, "structure": {"cell": {"a": 4.131, "c": 23.011}, "sites": [["Eu", "3a", 0, 0, 0], ["Cu", "6c", 0, 0, 0.1459], ["Cu", "6c", 0, 0, 0.4402], ["As", "6c", 0, 0, 0.2513]], "relaxed_in": "r²SCAN", "starting_structure": "a measured one from the Crystallography Open Database"}, "ground_state": {"method": "r²SCAN", "program": "dft", "energy_above_hull_meV_per_atom": 24, "magnetic_order": "ferromagnetic"}, "notes_on_the_results": {"notes": ["By Löwdin's projections, Cu1's d orbitals hold 9.80 electrons, and dxy + dx²−y² − (dxz + dyz)/2 − dz² is +0.04, with z along the axis of Vzz; Cu2's d orbitals hold 9.77 electrons, and dxy + dx²−y² − (dxz + dyz)/2 − dz² is −0.04, with z along the axis of Vzz. These counts move charge from anions to cations, so they compare only between sites with like neighbours, and to about 0.03 electron. A positive imbalance makes Vzz more positive, but uneven p orbitals, which aren't counted, often outweigh it.", "At Eu and As, a coarser mesh of k-points may change the gradient by up to a quarter, or by 0.04 × 10²¹ V/m² where it is small."]}, "run_times": {"this_property": ["r²SCAN single point with electric field gradients, 2 runs (7 atoms, spin-polarised): 58 s (2,048 k-points) and 79 s (4,000 k-points) on 16 vCPUs (AMD EPYC).", "r²SCAN single point (7 atoms, 864 k-points, spin-polarised): 77 s on 4 vCPUs (AMD EPYC).", "Together these used 42 vCPU-minutes."]}}